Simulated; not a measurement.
{"formula": "Rb6InS4", "space_group": "P6_3mc", "property": "electric field gradients and quadrupole couplings", "method": {"name": "r²SCAN+rVV10", "program": "dft", "known_error": "In our tests on 74 crystals, none a known magnet or with a U, 83 quadrupole couplings lay typically 10% from the measured ones, but small ones can be far off, and in four salts with nearly degenerate d orbitals Fe's Mössbauer splittings were mostly 1.6 to 3 times too large."}, "notes": ["The gradients are for atoms at rest. Vzz is the tensor's principal value of largest size. A coupling is the size of eQVzz/h, for the isotope's tabulated quadrupole moment Q (Stone, IAEA, INDC(NDS)-0833, 2021). A site's number counts its element's sites in the structure's order.", "Spin–orbit coupling is left out, which can move the gradients at and beside In. In our tests it moved some heavy elements' by next to nothing, and Bi's in Bi₂Se₃ by over half.", "The gradients are those of the magnetic state, whose order, uneven filling of the orbitals or slight distortion can give a site a gradient or an asymmetry that the structure's symmetry forbids. Where it makes a site's atoms differ, the largest is given. An NQR line leaves out the hyperfine field of that order, which would split it.", "The remaining notes are on the crystal's structure and ground state.", "r²SCAN+rVV10 can choose the wrong magnetic order, or give one to a crystal that really has none."], "structure": {"cell": {"a": 10.573, "c": 7.812}, "sites": [["Rb", "6c", 0.1357, 0.8643, 0], ["Rb", "6c", 0.4718, 0.5282, 0.308], ["In", "2b", "1/3", "2/3", 0.6991], ["S", "2b", "1/3", "2/3", 0.021], ["S", "6c", 0.2039, 0.7961, 0.5985]], "relaxed_in": "r²SCAN+rVV10", "starting_structure": "a calculated one from the Alexandria database"}, "values": {"sites": {"Rb1": {"Vzz_1e21_V_per_m2": 3.38, "asymmetry": 0.41, "isotope": "87Rb", "quadrupole_coupling_size_MHz": 10.9, "highest_NQR_line_MHz": 5.6}, "Rb2": {"Vzz_1e21_V_per_m2": -4.16, "asymmetry": 0.18, "isotope": "87Rb", "quadrupole_coupling_size_MHz": 13.4, "highest_NQR_line_MHz": 6.74}, "In": {"Vzz_1e21_V_per_m2": 1.56, "asymmetry": 0.02, "Vzz_axis": "along c (towards a neighbouring S)", "isotope": "115In", "quadrupole_coupling_size_MHz": 29.1, "highest_NQR_line_MHz": 4.85}, "S1": {"Vzz_1e21_V_per_m2": 7.76, "asymmetry": 0.0, "isotope": "33S", "quadrupole_coupling_size_MHz": 13.0, "highest_NQR_line_MHz": 6.51}, "S2": {"Vzz_1e21_V_per_m2": 9.24, "asymmetry": 0.07, "isotope": "33S", "quadrupole_coupling_size_MHz": 15.5, "highest_NQR_line_MHz": 7.76}}}, "ground_state": {"method": "r²SCAN+rVV10", "program": "dft", "energy_above_hull_meV_per_atom": 24, "magnetic_order": "antiferromagnetic"}, "notes_on_the_results": {"notes": ["Among the atoms of In, Vzz lies along 2 different directions.", "By Löwdin's projections, In's p orbital along the axis of Vzz holds 0.57 electrons, and the two across it 0.58 each on average. These counts move charge from anions to cations, so they compare only between sites with like neighbours, and to about 0.03 electron. In our tests an imbalance of under 0.2 electron followed the gradient poorly.", "The remaining notes are on the crystal's structure and ground state.", "Each spin is spread over several atoms or lies between them. The spin density's absolute value adds up to 0.61 μB per formula unit, and the moments within atomic spheres, without their signs, to 0.02. The state that counts as parallel spins has a net moment of 0.50 μB per formula unit."]}, "run_times": {"this_property": ["r²SCAN+rVV10 single point with electric field gradients (44 atoms, 126 k-points, spin-polarised): 61 min on 16 vCPUs (Intel Xeon).", "r²SCAN+rVV10 single point (44 atoms, 126 k-points, spin-polarised): 31 min on 16 vCPUs (Intel Xeon).", "Together these used 25 vCPU-hours."]}}